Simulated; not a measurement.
{"formula": "MnPd5Au6", "space_group": "Immm", "property": "relaxed structure and formation energy", "method": {"name": "r²SCAN", "program": "dft", "known_error": "On magnetic metals in our tests, it missed measured formation enthalpies by 0.08 eV per atom and volumes by 2% on average. Its competing phases and elements may have used any of our builds. Put on one zero, their energies agreed within 0.13 meV per atom in nine of ten, but about one magnetic run in fifty ended in another state."}, "notes": ["A learned potential took the relaxation's first steps, and DFT finished it. No distortion of lower symmetry was looked for, except any that an order of spins or orbitals brings, so the crystal may be unstable against one.", "The values with spin–orbit coupling rest on a further run, with no atom moved and the spins started along c. All the others leave it out.", "The hull is built from a list of measured and predicted phases of these elements, in the same method. Most of those were relaxed by a learned potential and then loosely by DFT, which in a few left the potential's cell as it was.", "In our tests the cohesive energies of 22 transition metals missed by 0.4 eV per atom on average, and a compound carries its elements' errors in proportion.", "The states at the Fermi level are averaged over about 0.1 eV.", "A label such as Pd1 counts that element's sites, in the structure's order.", "The formation energy is relative to antiferromagnetic δ-Mn (lower in r²SCAN than its usual form), fcc Pd (ferromagnetic in r²SCAN, unlike the real metal; the moments lower that metal by about 10 meV per Pd atom) and fcc Au.", "Our list of phases has no other structure of this formula, so none was compared.", "r²SCAN can give a metal moments that are too large, or that the real one lacks, and can choose the wrong order."], "values": {"formation_energy_eV_per_atom": -0.2, "energy_above_hull_meV_per_atom": 10, "cohesive_energy_eV_per_atom": 3.89, "band_gap_eV": 0.0, "states_at_fermi_level_per_eV_per_atom": 0.32, "unenhanced_sommerfeld_coefficient_mJ_per_K2_per_mol_of_atoms": 0.76, "density_g_per_cm3": 15.12, "volume_Å3_per_atom": 16.19, "magnetic_order": "antiferromagnetic", "kind_of_order_is_decided_in_this_method": true, "net_moment_μB_per_formula_unit": 0.0, "formation_energy_with_spin_orbit_eV_per_atom": -0.209, "band_gap_with_spin_orbit_eV": 0.0, "states_at_fermi_level_with_spin_orbit_per_eV_per_atom": 0.34, "dimensions_of_bonding": 3, "is_polar": false, "nearest_neighbours_Å": {"Pd–Au": 2.79, "Mn–Pd": 2.81}, "neighbours": {"Mn": "4 Pd at 2.81 Å and 8 Au (4 at 2.83 and 4 at 2.84 Å) [cuboctahedron]", "Pd1": "8 Au (4 at 2.81 and 4 at 2.82 Å) and 4 Pd at 2.89 Å [cuboctahedron]", "Pd2": "8 Au (2 at 2.81 and 6 at 2.82 Å) and 4 Pd (2 at 2.89 and 2 at 2.91 Å) [cuboctahedron]", "Pd3": "8 Au (2 at 2.79, 4 at 2.83 and 2 at 2.87 Å), 2 Mn at 2.81 Å and 2 Pd at 2.91 Å [cuboctahedron]", "Au1": "6 Pd (2 at 2.79, 2 at 2.81 and 2 at 2.82 Å), 2 Mn at 2.84 Å and 4 Au at 2.87 Å [cuboctahedron]", "Au2": "7 Pd at 2.81 to 2.87 Å, 1 Mn at 2.83 Å and 4 Au at 2.87 Å [cuboctahedron]"}, "lowest_mixture_of_other_formulas": [{"formula": "MnPd3Au2", "space_group": "Cmmm", "share_of_atoms": 0.5, "formation_energy_eV_per_atom": -0.315, "structure_is_by_analogy": true}, {"formula": "Pd4Au7", "space_group": "P-1", "share_of_atoms": 0.333, "formation_energy_eV_per_atom": -0.107, "structure_is_by_analogy": true}, {"formula": "Pd3Au8", "space_group": "C2/m", "share_of_atoms": 0.167, "formation_energy_eV_per_atom": -0.099, "structure_is_from": "Alexandria"}], "energy_above_that_mixture_meV_per_atom": 10}, "structure": {"cell": {"a": 4.061, "b": 7.868, "c": 12.16}, "sites": [["Mn", "2a", 0, 0, 0], ["Pd", "2d", 0.5, 0, 0.5], ["Pd", "4i", 0, 0, 0.3314], ["Pd", "4j", 0.5, 0, 0.1602], ["Au", "4h", 0, 0.2468, 0.5], ["Au", "8l", 0, 0.2512, 0.1668]], "relaxed_in": "r²SCAN", "before_relaxation": {"source": "a calculated one from the Alexandria database", "space_group": "Immm", "cell": {"a": 4.086, "b": 8.037, "c": 12.132}, "sites": [["Mn", "2a", 0, 0, 0], ["Pd", "2d", 0.5, 0, 0.5], ["Pd", "4i", 0, 0, 0.3317], ["Pd", "4j", 0.5, 0, 0.1598], ["Au", "4h", 0, 0.2474, 0.5], ["Au", "8l", 0, 0.2506, 0.1666]]}}, "run_times": {"relaxation_and_ground_state": ["The learned potential PET-OMat, first guess at the structure, which DFT may not use (12 atoms): 7 s on 4 vCPUs (Intel Xeon).", "r²SCAN single point (12 atoms, 48 k-points, spin-polarised): 20 s on 4 vCPUs (Intel Xeon).", "r²SCAN single point, 7 runs (spin-polarised): from 18 s (12 atoms, 288 k-points, light settings) to 76 s (24 atoms, 192 k-points, light settings) on 16 vCPUs, summing to 4.5 min.", "r²SCAN relaxation (12 atoms, 189 k-points, spin-polarised, 6 steps): 11 s on 16 vCPUs (AMD EPYC).", "r²SCAN single point with band energies (24 atoms, 216 k-points, bands at 126 k-points, spin-polarised): 2.7 min on 16 vCPUs (Intel Xeon).", "r²SCAN single point with density of states (24 atoms, 48 k-points, 384-point k-mesh for the density of states, spin-polarised): 62 s on 16 vCPUs (Intel Xeon).", "r²SCAN+SOC single point with density of states (24 atoms, 48 k-points, 384-point k-mesh for the density of states): 4.2 min on 16 vCPUs (Intel Xeon).", "Together these used 3.4 vCPU-hours."]}}